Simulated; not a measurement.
{"step": "Ir(CH2CHCHCH2)(Cp)* + O* → Ir(cyclo[CCHCHCHCH])(CH2CHCHCH2)* + OH*", "covered_by": "O*, 12 in the cell, or 7.4 a nm²", "abbreviations": {"Cp": "cyclopentadienyl, C5H5"}, "face": "Ir(111)", "about": "Part of a network of reactions for the thermal atomic layer deposition of Ir on itself. The slab was cut from the crystal at rev-vdW-DF2's lattice (a = 3.859 Å), and is 11.1 Å thick, with its lowest 67% of atoms held. In rev-vdW-DF2's tests of this slab with Cl, CO and an adatom, a finer k-mesh than the energies' moved an energy of adsorption by up to 0.02 eV (1.0%), a wider cell (where the site was the same) by 0.05 eV (2.3%), and more held layers by 0.06 eV (2.9%), where the percentages are of those energies' mean size.", "method": "Plane-wave PAW DFT in our DFT code. rev-vdW-DF2 made the structures and vibrations, from starts that learned potentials proposed, and r²SCAN+rVV10, optB88-vdW and RPBE are single points on those structures. optB88-vdW is close kin to rev-vdW-DF2, so their agreement shows little. RPBE has no dispersion, so it binds large fragments too weakly, to the slab and to each other. A star marks what is adsorbed. Energies are electronic, with no zero-point energy unless they say so. PET-MAD ran with D3 dispersion. The slab is Ir150, with its lowest 100 atoms held, in a cell of 1.61 nm² by 32.5 Å, with a dipole correction. Its k-mesh is 2×2 shifted for structures and 3×3 shifted for energies, which are extrapolated from a Gaussian smearing of 0.2 eV. Each energy had a search for lower electronic states. rev-vdW-DF2's also tested for a magnet, and the other methods have spin only where it found one. In a bond or a structure the slab's atoms are marked (s) and the layer's (l), and z is from the slab's highest atom under the layer alone. Atoms count as bonded within 1.22 times the sum of their covalent radii plus 0.1 Å, and hollows of different stacking aren't told apart. Wavenumbers are with the slab held still, so by the reduced mass the stretch of a bond to one of its atoms is too low, by up to about half where that atom is much the lighter. The layer is held still too, so the stretch of a heavy atom's bond to one of its light atoms can be several times too low. The layer's copies are spectators, and whatever the equation names is added to them. Every structure has that same count, which stay whole on the slab but are arranged anew, and its energy is taken against the layer alone, as its own search arranged it, which needn't be the lowest way. What is added can squeeze the spectators into the rest of a small cell, which can cost more than on a wide face at this coverage. Only a metal atom that is added, bare or in a complex, may bond to spectators, and not if one of its ligands is their like. Any other bond to one counts as another species, and so as another step. Whether such a layer would form, or last at a process's temperature, isn't tested here. Each reactant and product is at its lowest found, in a cell of its own with the whole layer. But Ir(CH2CHCHCH2)(Cp)* was sought by landing the free molecule, so a lower form may lie behind a barrier. A path may pass through such a form, and the values still count from the given one.", "the_layer_alone_in_rev-vdW-DF2": {"copies_by_their_bonds": {"O to 3 Ir": 12}}, "search": "The learned potential PET-MAD began 18 scans and 40 guesses with the bonds half made, tried tops in 64 further arrangements of the spectators, and refined the lowest. A further search put DFT's top on the clean face among the spectators. DFT tried only the lowest few paths, and a lower one may exist. Moves between sites, of the spectators too, are taken to be faster than the step.", "known_errors": ["Against 15 barriers of small molecules on Ru, Rh, Ir and NiAl, derived from measurements (three are those of functionals that match molecular beams, one of them RPBE), the mean absolute error was 0.41 eV (46% of the mean size) in rev-vdW-DF2, 0.50 (55%) in r²SCAN+rVV10, 0.35 (39%) in optB88-vdW and 0.16 (18%) in RPBE. On average rev-vdW-DF2 put the 7 from the gas 0.56 eV (77%) too low, the 5 splittings on the surface 0.29 eV (31%) too low and the 3 recombinations 0.28 eV (22%) too high. In rev-vdW-DF2, 29 differences between them of over 0.2 eV (0.87 on average) were 58% off, and 86% had the right sign. So rev-vdW-DF2 missed our pass mark (0.2 eV and 25%, with differences under 50% off and 85% right in sign). RPBE met it. Trends between faces are barely tested. No measured case had a halogen, a precursor or a large ligand, or was on Mo or a silicide.", "In all 26 whole reactions that were checked against tabulated enthalpies (of metal halides, carbonyls and RuO₄), all four methods put the way from the gaseous precursor to the film too far uphill, by a mean 1.6 to 1.9 eV a molecule (47% to 57% of the mean size). Their spread doesn't show this error, and how it's shared among the steps is unknown.", "That check is of clean faces. Among spectators only two values were checked, water's binding among O on Ru and CO's barrier to burning among O on Rh (with 0.44 of a layer, against the measured 0.5), and the mean absolute error was 0.18 eV (20% of the mean size) in rev-vdW-DF2, 0.33 (37%) in r²SCAN+rVV10, 0.18 (21%) in optB88-vdW and 0.27 (30%) in RPBE. These are too few for a pass.", "A lower arrangement may exist. A fragment that is no step's reactant has seldom had such a start.", "Of 161 random states and tops on covered faces, a search twice as long from another seed found one lower by over 0.1 eV for 29 (18%), by 1.12 eV at most, and only a higher one for 25. It found one for 1 of the 2 that had none.", "In 14 random cases with no spin in the narrower cells, VASP's r²SCAN+rVV10 gave the saddles' heights over their two ends within 0.008 eV of this program's on average (1.0% of their mean size), and 0.04 eV at worst."], "outcome": "The top is a saddle that was converged on DFT's forces, with a negative curvature along its mode. DFT relaxations from its two sides gave the structures before and after it. Those could stop at 0.05 eV/Å, so either may be a shelf and no true minimum.", "top_above_the_reactants_eV": {"covered": {"rev-vdW-DF2": 0.73, "r²SCAN+rVV10": 0.87, "optB88-vdW": 0.74, "RPBE": 0.68, "range": "0.19 eV, 25% of their mean size (0.14 eV without RPBE)"}, "clean": {"rev-vdW-DF2": 0.75, "r²SCAN+rVV10": 0.87, "optB88-vdW": 0.76, "RPBE": 0.71}}, "rise_of_the_top_from_the_clean_face_eV": {"rev-vdW-DF2": 0.57, "r²SCAN+rVV10": 0.55, "optB88-vdW": 0.54, "RPBE": 0.79, "range": "0.25 eV, 41% of their mean size (0.03 eV without RPBE)", "signs": "agree"}, "rates": {"about": "By transition-state theory, at kT/h over the highest in free energy of the top and the two sides, with no tunnelling, diffusion or count of equivalent paths. Where two fragments meet, a constant is per site, and is to be multiplied by both coverages. The adsorbate's atoms vibrate harmonically on a rigid slab, with imaginary modes and those under 50 cm⁻¹ raised to that, which understates the entropy of what is loosely bound. They leave out the layer's own vibrations and the entropy of its arrangements. The products apart have no energy here, so no rise to them is counted.", "°C": [200, 300, 400], "forward": {"rev-vdW-DF2_zero_point_change_to_the_top_eV": -0.12, "rev-vdW-DF2_prefactor_over_the_top_at_300_°C_per_s": "1.3e+13", "log10_rate_constant_per_s": {"rev-vdW-DF2": [6.5, 7.7, 8.6], "r²SCAN+rVV10": [5.1, 6.5, 7.6], "optB88-vdW": [6.5, 7.7, 8.6], "RPBE": [7.0, 8.2, 9.0], "range": [1.9, 1.7, 1.4], "range_without_RPBE": [1.4, 1.2, 1.0]}}}, "in_rev-vdW-DF2": {"apart": {"Ir(CH2CHCHCH2)(Cp)*": "C to 1 Ir", "O*": "O to 3 Ir"}, "along_the_path": {"before": {"eV_against_the_top_on_the_structures_mesh": -0.27, "parting_C14–H15_Å": 1.11, "forming_H15–O22_Å": 2.16, "bonded": "C to 1 Ir; O to 3 Ir"}, "top": {"eV_against_the_top_on_the_structures_mesh": 0.0, "parting_C14–H15_Å": 1.31, "forming_H15–O22_Å": 1.41, "bonded": "C to 1 Ir; O to 2 Ir"}, "after": {"eV_against_the_top_on_the_structures_mesh": -0.67, "parting_C14–H15_Å": 2.23, "forming_H15–O22_Å": 1.02, "bonded": "C to 1 Ir; O to 2 Ir"}}, "at_the_top": {"bonds_to_the_slab_Å": {"C14–Ir(s)": [2.16], "O22–Ir(s)": [2.04, 2.04]}, "own_bonds_Å": {"Ir1–C2": 2.16, "Ir1–C5": 2.16, "C2–C5": 1.43, "Ir1–C7": 2.13, "C5–C7": 1.43, "Ir1–C9": 2.12, "C7–C9": 1.45, "Ir1–C12": 2.21, "Ir1–C14": 2.31, "C12–C14": 1.48, "C14–H15": 1.31, "Ir1–C16": 2.23, "C14–C16": 1.47, "Ir1–C18": 2.21, "C16–C18": 1.42, "Ir1–C20": 2.23, "C12–C20": 1.41, "C18–C20": 1.45}, "bader_charge_e": -0.25, "bader_charges_e": {"Ir1": 0.58, "C2": -0.12, "C5": -0.08, "C7": -0.09, "C9": -0.09, "C12": -0.1, "C14": -0.3, "C16": -0.07, "C18": -0.08, "C20": -0.07, "O22": -0.8}, "work_function_eV": {"the_layer_alone": 6.26, "with_it": 5.01}, "wavenumbers_cm-1": "904i 24 29 47 63 68 111 132 179 223 308 323 340 361 384 401 424 428 475 482 559 575 643 664 770 798 806 813 819 836 875 884 895 915 926 934 963 976 982 1024 1027 1036 1043 1085 1096 1146 1184 1225 1255 1338 1357 1366 1400 1412 1449 1457 3008 3024 3073 3086 3098 3104 3135 3138 3147 3157", "to_the_nearest_spectators_Å": ["H17–O(l) 2.42", "H13–O(l) 2.48", "C14–O(l) 3.20"], "structure_Å": "Ir1 0.00 0.00 4.28; C2 0.75 -1.95 4.82; H3 0.34 -2.23 5.80; H4 0.69 -2.74 4.07; C5 1.84 -1.03 4.72; H6 2.59 -1.13 3.93; C7 1.77 0.19 5.46; H8 2.49 0.98 5.30; C9 0.59 0.35 6.29; H10 0.27 -0.46 6.95; H11 0.40 1.34 6.69; C12 -1.68 -0.31 2.88; H13 -2.02 -1.32 2.64; C14 -0.66 0.44 2.12; H15 0.47 -0.22 2.02; C16 -0.49 1.68 2.89; H17 0.22 2.47 2.66; C18 -1.39 1.69 3.98; H19 -1.50 2.50 4.70; C20 -2.15 0.47 3.96; H21 -2.94 0.18 4.66; O22 1.63 -0.89 1.58; Ir(s) -0.60 0.41 -0.04; Ir(s) 0.92 -1.98 0.02; Ir(s) 2.18 0.29 0.02; O(l) 2.12 1.96 1.23; O(l) -0.57 -2.72 1.22; O(l) -3.31 1.97 1.20"}}, "notes": ["Some of the clean face's values are from a cell of another width."], "run_times": ["a search for a fragment's layers with the learned potential PET-MAD (179 atoms): 2,130 s on 16 vCPUs (AMD EPYC).", "anneals by molecular dynamics, and relaxations with a learned potential, and not DFT (162 atoms): 146 s on one shared H100.", "relaxations with a learned potential, and not DFT (162 atoms): 1 s on one shared H100.", "rev-vdW-DF2 relaxation of a slab in our DFT code, 4 runs (162 atoms): 179 to 242 s each on 16 vCPUs (AMD EPYC).", "a run of our DFT code that needed more memory, 3 runs (162 to 184 atoms): 199 to 289 s each on 16 vCPUs (AMD EPYC).", "rev-vdW-DF2 single point on a slab in our DFT code, with a search for lower electronic states, 2 runs (162 atoms): 723 to 805 s each on 32 vCPUs (AMD EPYC, Intel Xeon).", "a search for a fragment's poses with the learned potential PET-MAD (171 atoms): 1,483 s on 16 vCPUs (Intel Xeon).", "a search for a step's saddles with the learned potential PET-MAD, 3 runs (172 to 184 atoms): 793 to 2,088 s each on 16 vCPUs (AMD EPYC, Intel Xeon).", "a search for a fragment's poses among spectators with the learned potential PET-MAD (183 atoms): 554 s on 16 vCPUs (Intel Xeon).", "rev-vdW-DF2 search for a saddle and its ends in our DFT code, with the learned potential PET-MAD choosing the steps, 2 runs (184 atoms): 3,718 to 5,236 s each on 16 vCPUs (Intel Xeon).", "r²SCAN+rVV10 single point on a slab in our DFT code, with a search for lower electronic states, 2 runs (162 to 184 atoms): 968 to 1,398 s each on 16 vCPUs (AMD EPYC, Intel Xeon).", "optB88-vdW single point on a slab in our DFT code, with a search for lower electronic states, 2 runs (162 to 184 atoms): 267 to 340 s each on 16 vCPUs (AMD EPYC).", "RPBE single point on a slab in our DFT code, with a search for lower electronic states, 2 runs (162 to 184 atoms): 201 to 322 s each on 16 vCPUs (AMD EPYC, Intel Xeon).", "rev-vdW-DF2 single point on a slab in our DFT code, with a search for lower electronic states (162 atoms): 91 s on 16 vCPUs (AMD EPYC).", "a run of our DFT code that needed more memory (184 atoms): 827 s on 32 vCPUs (AMD EPYC).", "rev-vdW-DF2 single point on a slab in our DFT code, with a search for lower electronic states (184 atoms): 952 s on 60 vCPUs (Intel Xeon).", "rev-vdW-DF2 force constants of an adsorbate by finite differences in our DFT code, 4 runs (184 atoms): 2,198 to 3,810 s each on 16 vCPUs (AMD EPYC, Intel Xeon)."]}